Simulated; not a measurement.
{"formula": "In2SnSe4", "space_group": "C2/m", "property": "surface energy and work function", "of": {"face": "(1 0 0)", "termination": "half a plane of Sn, with Se at 1.78 Å beneath it as cut"}, "method": {"name": "r²SCAN+rVV10 on a slab", "program": "dft", "known_error": "In our r²SCAN tests, work functions were 0.2 eV too low on average and up to 0.7 (37 faces of 16 crystals), and five elements' mean surface energies within 21% of measurement; compounds' are untested."}, "notes": ["The surface stress is rough: in our test on one face of a metal, it went from 0.8 to 1.9 N/m with the mesh and the thickness.", "The cut leaves half of one plane on each side, and a face that ends in a whole plane can have very different values.", "The cut breaks 10.9 Sn–Se (2.97 Å) bonds per nm², for the two new faces together.", "The slab is bare and stoichiometric. A learned potential (PET-OMat) chose its cut and starting positions, from which r²SCAN+rVV10 relaxed it. A reconstruction may have been missed, and no other thickness was tried.", "The values leave out spin–orbit coupling."], "caution": "Some of these results are doubtful; see the notes after them.", "structure": {"cell": {"a": 14.916, "b": 4.05, "c": 6.808, "beta": 113.47}, "sites": [["In", "4i", 0.2659, 0, 0.2827], ["Sn", "2a", 0, 0, 0], ["Se", "4i", 0.1302, 0, 0.4623], ["Se", "4i", 0.3563, 0, 0.0085]], "relaxed_in": "r²SCAN+rVV10", "starting_structure": "a calculated one from the Alexandria database", "slab": {"atoms": 28, "thickness_A": 13.7, "surface_cell": {"a": 6.81, "b": 8.1, "gamma": 90.0}}}, "values": {"surface_energy_J_per_m2": 0.25, "work_function_eV": null, "tensile_surface_stress_averaged_over_directions_N_per_m": 0.3, "outer_atoms_move_out_from_slab_middle_A": {"Sn": -0.29}}, "ground_state": {"method": "r²SCAN+rVV10", "program": "dft", "energy_above_hull_meV_per_atom": 38, "magnetic_order": "none"}, "notes_on_the_results": {"notes": ["The crystal has next to no gap, but the slab has one of 0.56 eV, and its Fermi level is taken at the middle of that. So its levels are unreliable, and aren't given as values.", "The atoms of so soft a crystal can stay where the learned potential left them, with forces under the limit, so the outer atoms' moves are unsure.", "The remaining notes are on the crystal's structure and ground state.", "The ground state's bands, in r²SCAN+rVV10, touch or overlap only slightly, and that functional can close a real gap."]}, "run_times": {"this_property": ["The learned potential PET-OMat, first guess at the structure, which DFT may not use (7 atoms): 7 s on 4 vCPUs (AMD EPYC).", "The learned potential PET-OMat, screening and relaxations of candidate slabs, 3 runs (at most 112 atoms): from 42 s (1 face) to 2.9 min (15 faces) on 16 vCPUs, summing to 4.8 min.", "r²SCAN+rVV10 relaxation in a fixed cell, 3 runs (cell with vacuum, 6 steps): from 41 s (21 atoms, 45 k-points) to 66 s (42 atoms, 27 k-points) on 16 vCPUs (AMD EPYC), summing to 2.7 min.", "r²SCAN+rVV10 single point, 6 runs: from 24 s (7 atoms, 1,078 k-points) to 78 s (42 atoms, 56 k-points, cell with vacuum) on 16 vCPUs (AMD EPYC), summing to 4.1 min.", "r²SCAN+rVV10 single point with band energies, 3 runs (cell with vacuum): from 47 s (28 atoms, 56 k-points, bands at 16 k-points) to 2.4 min (21 atoms, 98 k-points, bands at 32 k-points) on 16 vCPUs, summing to 5.3 min.", "Together these used 4.5 vCPU-hours.", "These runs were for 3 cuts of its faces together."]}}